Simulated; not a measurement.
{"formula": "W2MoMn3B4", "space_group": "Amm2", "property": "magnetic moments under pressure", "method": {"name": "r²SCAN, from cells of slightly less and more volume with the shape and atoms relaxed, at 0 K", "program": "dft", "known_error": "In our tests of r²SCAN on three strongly magnetic metals, the net moment's fall with pressure was within 12% of the measured one in two of them, but three times too small in YFe₂, and in 29 crystals whose d ln m/d ln V was 1 or more, another meta-GGA found no magnetic order in half, and typically differed by a factor of two in the rest."}, "notes": ["The values leave out spin–orbit coupling.", "The remaining notes are on the crystal's structure and ground state.", "r²SCAN can give a metal moments that are too large, or that the real one lacks, and can choose the wrong order."], "values": {"log_moment_slope_with_log_volume": 2.01, "hydrostatic_bulk_modulus_GPa": 263}, "structure": {"cell": {"a": 3.14, "b": 8.105, "c": 8.061}, "sites": [["W", "4d", 0, 0.1771, 0], ["Mo", "2a", 0, 0, 0.3265], ["Mn", "2a", 0, 0, 0.6797], ["Mn", "4e", 0.5, 0.2464, 0.7493], ["B", "2b", 0.5, 0, 0.1134], ["B", "2b", 0.5, 0, 0.88], ["B", "4e", 0.5, 0.1108, 0.5088]], "relaxed_in": "r²SCAN", "starting_structure": "a calculated one, made by putting other elements into a structure from the Materials Project or the Crystallography Open Database and relaxing it with the learned potential PET-OMat"}, "ground_state": {"method": "r²SCAN", "program": "dft", "energy_above_hull_meV_per_atom": 18, "magnetic_order": "antiferromagnetic"}, "notes_on_the_results": {"notes": ["With 2% less and more volume (steps of 0.02 in ln V), and the shape and atoms relaxed, in the same magnetic order, the pressure changes by +5.51 and −5.01 GPa, which is a bulk modulus of 263 GPa. Each 1% of volume changes a by 0.30%, b by 0.29% and c by 0.41%.", "The integral of the spin density's size, which is 0.85 μB per atom, changes by −4.03% when squeezed and by +4.02% when stretched, so d ln m/d ln V is 2.01."]}, "run_times": {"this_property": ["r²SCAN relaxation in a fixed cell, 6 runs (20 atoms, 450 k-points, spin-polarised): from 41 s (2 steps) to 61 s (4 steps) on 16 vCPUs (AMD EPYC), summing to 5.4 min."]}}